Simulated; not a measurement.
{"material": "amorphous SiO₂/largely crystalline HfO₂ with an oxide layer of 50% Be and 50% Nb, at 10.9×10¹⁴ cations/cm²", "family": "thinner and thicker dipole layers between amorphous silica and largely crystalline hafnia", "design": {"dopant": "Nb", "codopant": "Be", "share": 50, "cations": 12}, "added_cations_1e14_per_cm2": {"Be": 5.44, "Nb": 5.44}, "method": "Learned potentials made this structure. NEP89 quenched the two films, and PET-MAD relaxed them, and then, with every mass set to 25 u, melted the middle of the stack at 5000 K, held it at 3200 K for 4.5 ps, cooled it to 1400 K in 9 ps and then to 100 K, and relaxed it. r²SCAN at 500 eV (PAW, Γ point, dipole correction) then relaxed it for up to 12 steps, towards 0.12 eV/Å. Atoms tagged 0 stayed where the potentials put them, and those tagged 2 moved as one body. The undoped stacks' and crystalline oxides' values were calculated beforehand in the DFT code, with the same PAW files. A threshold shift is the vacuum step of a blank, which is the same stack with a layer of HfO₂, less this stack's. The blank's layer has as many cations as this one. What HSE06 adds to the blank is taken from a blank with eight. No cell was tested for whether bonds still join the silica to the hafnia.", "check_against_measurements": "At this dose the method failed its check. With La, Al and Y, mean shifts from the blank were 0.37 V off, where predicting no shift gives 0.29, though the three came out in the measured order. From the stack with no layer, which wasn't the check's zero, they were 0.20 V off. The measured values were interpolated or scaled from other doses, and the other elements and quantities are unchecked at this one. No measured shift was compared for Be. No measured shift was compared for Nb.", "limits": "There is no silicon channel, gate metal or fixed charge, and the layer was put at the interface by hand. The potentials have no explicit long-range electrostatics. PET-MAD's energies favour large dipoles more than r²SCAN's do, so it probably exaggerates differences between layers. The slab's free faces can set its gap. The melt's height is fixed by an assumed volume for each oxide, which the added thickness mostly repeats.", "note": "This is one small glass. Its step scatters from glass to glass by 0.6 to 1.2 V, depending on the layer, so only the mean of many is a prediction. A state's shares are as the DFT code divides it among the atoms, and another division would give other shares.", "zero_of_the_shifts": "The blank only adds HfO₂ to HfO₂, which should shift nothing, yet its vacuum step lies 0.41 ± 0.05 V from that of the stack with no layer, for an unknown cause. So the zero of these shifts is unsure by about that much, and those from the blank were mostly more negative than the measured ones. This layer's mean shift is negative from the blank and positive from the stack with no layer, so the calculation doesn't show which way it moves a threshold.", "threshold_shift_of_all_cells_V": {"mean": -0.128, "standard_error": 0.07, "cells": 126, "mean_from_the_stack_with_no_layer": 0.292}, "r2SCAN": {"vacuum_step_hafnia_less_silica_eV": -2.088, "slab_gap_eV": 2.869, "highest_filled_state_shares": {"Si": 0.07, "O": 0.93, "Hf": 0.0, "Nb": 0.0, "Be": 0.0}, "lowest_empty_state_shares": {"Si": 0.0, "O": 0.31, "Hf": 0.07, "Nb": 0.62, "Be": 0.0}, "threshold_shift_V": 0.266, "largest_force_left_eV_per_angstrom": 0.09, "dopants": {"Be": {"effective_coordination_number": 3.22, "oxygen_bond_angstrom": 1.584, "share_of_its_oxygens_on_Si": 0.29, "share_of_its_oxygens_on_Hf": 0.41}, "Nb": {"effective_coordination_number": 4.56, "oxygen_bond_angstrom": 1.897, "share_of_its_oxygens_on_Si": 0.12, "share_of_its_oxygens_on_Hf": 0.62}}, "Si_O_Si_bridges": 42, "oxygens_on_one_Si": 11, "O_O_bonds": 0}, "structure_from_the_learned_potentials": {"cell_angstrom": [10.5, 10.5, 30.0], "elements": "Si Si Si O O O O O Si O O O O O O O O O Si O Si O O O Si O O O O O Si O Si O O Si Si O Si Si Si O O O Si O O O Si O O Si O Si Si O O O O O O O O Si O O O Si Si O Si Si Hf O O Hf Hf O Hf O O O O O O Hf O Hf O Hf Hf O O Hf Hf O O O O Hf O O Hf O O O O Hf Hf Hf O Hf O O O O O Hf O O O O O Hf O Hf Hf O Hf O O O Hf O Hf O O O O O Hf O O O O Nb Nb Be Be O Nb O Nb Be O Nb O O O O O Nb O O O O O O O Be O O O Be O O Be", "tags": "101000110010010110110100101010110101100011110110011011010001100101011000122122212221121222221212122211121121112211112121112121221111222221211121111111111111111111111111111111111", "positions_angstrom": [[3.792, 8.381, 12.678], [5.356, 6.507, 6.016], [5.551, 1.521, 9.391], [4.18, 5.397, 5.855], [1.628, 4.806, 5.784], [1.114, 8.47, 7.95], [4.856, 2.216, 10.706], [4.789, 4.131, 12.578], [8.049, 5.33, 6.228], [6.78, 2.412, 8.681], [0.916, 2.829, 14.106], [6.089, 2.103, 6.164], [2.906, 4.525, 8.079], [1.092, 0.632, 12.472], [0.042, 10.028, 6.152], [10.387, 4.182, 11.691], [4.197, 6.823, 12.394], [6.75, 5.894, 5.423], [2.882, 5.587, 9.286], [5.936, 2.015, 13.157], [1.043, 8.726, 6.358], [5.629, 8.064, 9.858], [2.514, 9.02, 5.799], [9.442, 9.755, 8.484], [0.523, 2.128, 9.48], [4.476, 9.098, 7.702], [2.27, 8.738, 12.223], [7.927, 3.803, 6.736], [1.676, 9.653, 17.117], [8.487, 1.21, 6.933], [9.066, 3.778, 10.837], [1.822, 2.59, 10.115], [0.017, 8.71, 9.108], [0.338, 6.568, 12.408], [3.513, 2.834, 6.142], [1.82, 1.54, 13.617], [0.746, 3.975, 15.266], [0.571, 7.324, 5.698], [4.574, 1.642, 6.516], [4.758, 7.742, 8.536], [4.632, 2.502, 12.293], [7.839, 3.513, 11.785], [6.14, 0.117, 9.971], [3.837, 8.547, 14.275], [0.358, 5.767, 6.137], [9.536, 2.429, 10.007], [0.652, 9.495, 10.377], [5.62, 6.753, 7.599], [9.351, 6.058, 8.662], [1.476, 5.724, 10.113], [8.858, 4.94, 9.715], [4.083, 9.208, 6.122], [4.003, 5.168, 10.368], [1.016, 5.307, 11.622], [9.804, 0.37, 7.356], [9.708, 7.383, 9.509], [4.896, 7.964, 5.397], [0.142, 5.61, 7.758], [4.504, 1.344, 8.12], [10.499, 3.269, 16.583], [2.351, 4.941, 12.447], [0.369, 1.413, 8.06], [4.37, 0.25, 5.698], [3.866, 5.307, 11.972], [9.456, 5.36, 5.401], [7.076, 1.075, 15.419], [3.315, 7.041, 8.703], [0.904, 9.586, 11.983], [6.096, 9.261, 10.896], [8.207, 6.273, 7.548], [3.06, 4.377, 6.456], [7.349, 2.369, 7.145], [0.93, 0.977, 16.82], [9.906, 5.215, 24.547], [6.41, 8.022, 24.602], [8.277, 10.146, 20.377], [1.16, 9.173, 24.171], [9.908, 10.465, 24.548], [8.157, 3.922, 24.176], [9.929, 5.166, 18.624], [1.158, 7.703, 22.781], [1.157, 5.179, 22.589], [2.907, 5.215, 24.542], [1.149, 7.071, 19.049], [8.298, 0.897, 18.835], [2.908, 1.34, 23.072], [9.629, 7.552, 16.608], [8.16, 9.172, 24.175], [6.405, 2.772, 24.603], [6.407, 1.336, 23.078], [1.158, 3.923, 24.17], [8.156, 2.452, 22.789], [6.177, 1.021, 17.831], [2.909, 6.589, 23.072], [8.208, 5.111, 20.432], [4.666, 10.428, 22.59], [10.108, 8.991, 12.762], [2.909, 8.025, 24.598], [4.664, 5.18, 22.591], [4.658, 3.923, 24.173], [2.96, 6.347, 20.867], [10.015, 9.042, 20.096], [1.105, 10.199, 20.482], [8.159, 7.702, 22.786], [6.441, 9.107, 20.817], [4.228, 10.132, 16.223], [8.157, 5.176, 22.592], [3.14, 7.451, 19.055], [9.674, 7.292, 18.512], [2.634, 2.425, 19.477], [4.661, 7.704, 22.784], [9.906, 1.337, 23.075], [1.282, 7.976, 14.875], [2.846, 1.046, 21.008], [2.694, 2.296, 17.266], [6.526, 6.484, 21.003], [8.157, 10.427, 22.593], [6.859, 2.435, 19.265], [6.408, 5.213, 24.55], [9.919, 1.053, 20.974], [2.788, 9.054, 20.335], [6.416, 4.003, 20.52], [1.156, 10.428, 22.588], [3.588, 4.242, 16.999], [9.911, 8.025, 24.598], [4.597, 10.214, 20.457], [4.662, 9.173, 24.173], [1.156, 2.452, 22.781], [1.197, 5.229, 20.246], [4.85, 8.78, 18.938], [6.31, 1.149, 20.76], [9.904, 6.162, 20.954], [6.41, 6.587, 23.076], [4.659, 2.454, 22.783], [9.907, 6.588, 23.074], [6.409, 10.463, 24.551], [2.91, 10.466, 24.541], [4.904, 6.333, 19.051], [2.906, 2.775, 24.596], [8.586, 7.771, 14.117], [4.571, 4.829, 20.422], [4.715, 3.26, 18.774], [9.908, 2.775, 24.6], [7.862, 3.691, 17.526], [1.11, 0.961, 18.907], [2.775, 8.741, 15.855], [4.453, 1.19, 17.061], [7.052, 3.188, 12.993], [8.227, 7.694, 15.777], [7.908, 8.767, 18.814], [6.905, 4.621, 16.107], [4.961, 2.633, 15.885], [6.393, 7.68, 19.479], [9.516, 4.037, 17.626], [2.637, 4.871, 18.645], [7.764, 0.119, 16.8], [7.661, 6.18, 15.854], [7.446, 8.975, 11.718], [8.665, 3.182, 20.033], [7.378, 8.95, 16.225], [3.275, 1.957, 12.999], [10.348, 7.089, 14.142], [1.91, 0.669, 15.006], [7.096, 3.607, 14.529], [2.21, 4.538, 15.66], [3.002, 3.75, 20.931], [3.229, 7.388, 16.978], [4.832, 9.37, 11.942], [0.752, 3.252, 19.942], [8.539, 8.726, 12.732], [9.602, 0.371, 16.495], [7.76, 6.35, 18.86], [5.207, 5.238, 16.471], [6.162, 2.174, 14.764], [3.905, 0.78, 18.887], [10.364, 5.267, 14.766], [9.988, 2.413, 20.176]]}, "structure_after_r2SCAN": {"cell_angstrom": [10.5, 10.5, 30.0], "elements": "Si Si Si O O O O O Si O O O O O O O O O Si O Si O O O Si O O O O O Si O Si O O Si Si O Si Si Si O O O Si O O O Si O O Si O Si Si O O O O O O O O Si O O O Si Si O Si Si Hf O O Hf Hf O Hf O O O O O O Hf O Hf O Hf Hf O O Hf Hf O O O O Hf O O Hf O O O O Hf Hf Hf O Hf O O O O O Hf O O O O O Hf O Hf Hf O Hf O O O Hf O Hf O O O O O Hf O O O O Nb Nb Be Be O Nb O Nb Be O Nb O O O O O Nb O O O O O O O Be O O O Be O O Be", "tags": "101000110010010110110100101010110101100011110110011011010001100101011000122122212221121222221212122211121121112211112121112121221111222221211121111111111111111111111111111111111", "positions_angstrom": [[3.894, 8.35, 12.564], [5.356, 6.507, 6.016], [5.577, 1.498, 9.355], [4.18, 5.397, 5.855], [1.628, 4.806, 5.784], [1.114, 8.47, 7.95], [4.874, 2.198, 10.647], [4.868, 4.117, 12.523], [8.049, 5.33, 6.228], [6.78, 2.412, 8.681], [0.99, 2.749, 14.021], [6.089, 2.103, 6.164], [2.906, 4.525, 8.079], [1.192, 0.581, 12.411], [0.042, 10.028, 6.152], [10.429, 4.17, 11.694], [4.299, 6.798, 12.293], [6.75, 5.894, 5.423], [2.899, 5.581, 9.274], [6.019, 1.996, 13.045], [1.043, 8.726, 6.358], [5.659, 8.052, 9.837], [2.514, 9.02, 5.799], [9.442, 9.755, 8.484], [0.566, 2.125, 9.47], [4.476, 9.098, 7.702], [2.369, 8.693, 12.127], [7.927, 3.803, 6.736], [1.864, 9.6, 17.011], [8.487, 1.21, 6.933], [9.124, 3.772, 10.811], [1.867, 2.609, 10.083], [0.017, 8.71, 9.108], [0.412, 6.54, 12.42], [3.513, 2.834, 6.142], [1.927, 1.496, 13.523], [0.844, 3.919, 15.154], [0.571, 7.324, 5.698], [4.574, 1.642, 6.516], [4.758, 7.742, 8.536], [4.704, 2.495, 12.219], [7.85, 3.552, 11.693], [6.206, 0.107, 9.916], [3.971, 8.483, 14.161], [0.358, 5.767, 6.137], [9.589, 2.404, 10.027], [0.692, 9.488, 10.348], [5.62, 6.753, 7.599], [9.351, 6.058, 8.662], [1.504, 5.717, 10.114], [8.908, 4.919, 9.694], [4.083, 9.208, 6.122], [4.045, 5.131, 10.315], [1.07, 5.282, 11.618], [9.804, 0.37, 7.356], [9.712, 7.381, 9.515], [4.896, 7.964, 5.397], [0.142, 5.61, 7.758], [4.504, 1.344, 8.12], [10.637, 3.182, 16.477], [2.426, 4.921, 12.417], [0.369, 1.413, 8.06], [4.37, 0.25, 5.698], [3.933, 5.282, 11.912], [9.456, 5.36, 5.401], [7.269, 1.08, 15.187], [3.315, 7.041, 8.703], [0.994, 9.539, 11.934], [6.18, 9.254, 10.834], [8.207, 6.273, 7.548], [3.06, 4.377, 6.456], [7.349, 2.369, 7.145], [1.091, 0.913, 16.656], [10.087, 5.075, 24.328], [6.59, 7.882, 24.384], [8.439, 10.028, 20.163], [1.34, 9.033, 23.953], [10.089, 10.325, 24.329], [8.338, 3.782, 23.957], [10.063, 5.073, 18.449], [1.339, 7.563, 22.562], [1.337, 5.039, 22.37], [3.088, 5.075, 24.324], [1.297, 6.976, 18.855], [8.45, 0.758, 18.594], [3.089, 1.199, 22.854], [9.76, 7.495, 16.396], [8.341, 9.032, 23.957], [6.586, 2.632, 24.384], [6.588, 1.196, 22.859], [1.338, 3.783, 23.952], [8.336, 2.312, 22.571], [6.339, 1.001, 17.574], [3.09, 6.449, 22.854], [8.395, 4.981, 20.196], [4.847, 10.288, 22.371], [10.208, 8.953, 12.732], [3.09, 7.885, 24.379], [4.844, 5.039, 22.372], [4.839, 3.783, 23.954], [3.139, 6.238, 20.665], [10.2, 8.935, 19.893], [1.28, 10.083, 20.27], [8.339, 7.562, 22.568], [6.604, 8.974, 20.617], [4.437, 10.016, 16.073], [8.338, 5.036, 22.374], [3.293, 7.328, 18.846], [9.828, 7.201, 18.317], [2.806, 2.323, 19.304], [4.841, 7.563, 22.566], [10.086, 1.197, 22.857], [1.408, 7.986, 14.761], [3.022, 0.923, 20.803], [2.853, 2.219, 17.114], [6.699, 6.349, 20.787], [8.338, 10.287, 22.374], [7.024, 2.334, 19.051], [6.588, 5.073, 24.331], [10.083, 0.937, 20.757], [2.954, 8.948, 20.108], [6.608, 3.882, 20.313], [1.337, 10.288, 22.37], [3.723, 4.177, 16.816], [10.092, 7.884, 24.38], [4.762, 10.084, 20.237], [4.842, 9.033, 23.955], [1.336, 2.312, 22.563], [1.367, 5.133, 20.05], [5.024, 8.663, 18.732], [6.517, 1.008, 20.535], [10.065, 6.059, 20.746], [6.59, 6.446, 22.858], [4.839, 2.314, 22.565], [10.088, 6.448, 22.856], [6.589, 10.323, 24.333], [3.09, 10.326, 24.323], [5.074, 6.215, 18.843], [3.087, 2.635, 24.378], [8.641, 7.752, 14.009], [4.758, 4.717, 20.214], [4.869, 3.198, 18.578], [10.089, 2.634, 24.382], [7.993, 3.604, 17.348], [1.258, 0.896, 18.733], [2.933, 8.67, 15.728], [4.585, 1.106, 16.86], [7.083, 3.204, 12.878], [8.295, 7.686, 15.628], [8.114, 8.602, 18.67], [7.026, 4.606, 15.971], [5.082, 2.562, 15.699], [6.558, 7.552, 19.282], [9.633, 3.931, 17.481], [2.794, 4.823, 18.462], [7.946, 0.126, 16.563], [7.753, 6.179, 15.743], [7.544, 8.961, 11.63], [8.853, 3.041, 19.781], [7.482, 8.942, 16.115], [3.357, 1.953, 12.919], [10.421, 7.083, 14.144], [2.118, 0.621, 14.898], [7.196, 3.614, 14.394], [2.326, 4.455, 15.509], [3.189, 3.646, 20.737], [3.363, 7.257, 16.79], [4.924, 9.38, 11.888], [0.926, 3.164, 19.769], [8.638, 8.682, 12.64], [9.792, 0.29, 16.254], [7.898, 6.216, 18.632], [5.311, 5.194, 16.258], [6.285, 2.161, 14.62], [4.112, 0.702, 18.703], [10.461, 5.226, 14.727], [10.18, 2.282, 19.939]]}, "run_times": ["melt and quench of 2 cells with the learned potential PET-MAD, 64 runs (177 atoms): 2,100 to 5,420 s each on 4 vCPUs (AMD EPYC, Intel Xeon).", "r²SCAN relaxation, 127 runs (177 atoms): 115 to 738 s each on 16 vCPUs (AMD EPYC, Intel Xeon).", "HSE06 single point, 4 runs (177 atoms): 435 to 541 s each on 16 vCPUs (AMD EPYC)."]}